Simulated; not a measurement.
{"formula": "NaAlSe2", "space_group": "I4/mcm", "property": "Seebeck coefficient against doping and temperature", "of": {"carriers": "holes"}, "method": {"name": "Boltzmann equation at a constant relaxation time, on HSE06's bands with spin–orbit coupling, as our own script fitted them to its levels and r²SCAN's", "program": "The DFT code and BoltzTraP2 26.3.1", "known_error": "In our only tests with gaps over 1 eV in r²SCAN, on three oxides and TiCoSb, whose gaps reach 2.2 eV, it fell short of all 14 measured coefficients, typically by a third."}, "notes": ["BoltzTraP2 interpolated the bands from 179 k-points that symmetry leaves distinct, and misses further points near the edges by about 1 meV.", "Each mass is that of one parabolic band with as many holes and the same conductivity or Seebeck coefficient.", "The values without an axis are for grains of all orientations side by side.", "While one sign of carrier conducts, the coefficient depends on how the relaxation time changes with energy, and not on its length. The second set of values has scattering in proportion to the density of states, which in doped crystals missed measurements by more, nearly always falling short, and sometimes had the wrong sign.", "The highest power factor is sought among the dopings of 10¹⁷ to 10²¹ per cm³ that give the coefficient the carriers' own sign, and leave the Fermi level within 0.5 eV of the gap.", "Doping only moves the Fermi level in the static crystal's bands, which is crude at 10²¹ per cm³. Phonon drag and polarons are left out, and whether the crystal can be so doped or so heated isn't calculated.", "The remaining notes are on the crystal's structure and ground state.", "A real form can lie above another if it is made at high pressure or temperature. DFT can also misrank two forms, as r²SCAN puts rutile above anatase, and hcp Co above bcc.", "The gap in r²SCAN is typically 20 to 30% too narrow, by our tests."], "caution": "The crystal's structure or ground state is in some doubt; see the notes after the results.", "values": {"net_doping_per_cm3": [1e+18, 1e+19, 1e+20, 1e+21], "seebeck_coefficient_microvolt_per_K": {"300 K": [595, 399, 218, 73], "600 K": [697, 499, 303, 124], "900 K": [742, 544, 347, 156]}, "seebeck_coefficient_with_scattering_by_density_of_states_microvolt_per_K": {"300 K": [477, 284, 128, 40], "600 K": [611, 414, 227, 82], "900 K": [678, 480, 286, 114]}, "seebeck_coefficient_by_axis_microvolt_per_K": {"a": {"300 K": [593, 397, 216, 71], "600 K": [694, 496, 301, 122], "900 K": [740, 541, 344, 154]}, "c": {"300 K": [608, 412, 228, 83], "600 K": [711, 513, 317, 136], "900 K": [757, 558, 361, 170]}}, "conductivity_over_relaxation_time_1e18_per_ohm_m_s": {"300 K": [0.035, 0.35, 3.6, 32], "600 K": [0.032, 0.32, 3.2, 28], "900 K": [0.028, 0.28, 2.8, 25]}, "conductivity_over_relaxation_time_by_axis_1e18_per_ohm_m_s": {"a": {"300 K": [0.045, 0.45, 4.6, 40], "600 K": [0.041, 0.41, 4.0, 35], "900 K": [0.035, 0.35, 3.5, 31]}, "c": {"300 K": [0.015, 0.15, 1.5, 15], "600 K": [0.015, 0.15, 1.5, 15], "900 K": [0.014, 0.14, 1.4, 13]}}, "fermi_level_below_the_valence_band_top_eV": {"300 K": [-0.1, -0.04, 0.03, 0.16], "600 K": [-0.27, -0.15, -0.03, 0.14], "900 K": [-0.47, -0.29, -0.11, 0.11]}, "conductivity_mass_in_electron_masses": {"300 K": [0.8, 0.8, 0.79, 0.89], "600 K": [0.87, 0.87, 0.88, 0.99], "900 K": [0.99, 1.0, 1.0, 1.1]}, "seebeck_mass_in_electron_masses": {"300 K": [2.2, 2.2, 2.4, 2.5], "600 K": [2.4, 2.4, 2.4, 2.4], "900 K": [2.3, 2.3, 2.3, 2.2]}, "highest_power_factor_over_relaxation_time_1e10_W_per_m_K2_s": {"300 K": 21, "600 K": 47, "900 K": 63}, "doping_at_that_power_factor_per_cm3": {"300 K": 4e+20, "600 K": 6e+20, "900 K": 8e+20}, "seebeck_coefficient_at_that_power_factor_microvolt_per_K": {"300 K": 131, "600 K": 163, "900 K": 175}, "gap_of_these_bands_eV": 3.21}, "structure": {"cell": {"a": 7.64, "c": 6.339}, "sites": [["Na", "4a", 0, 0, 0.25], ["Al", "4b", 0, 0.5, 0.25], ["Se", "8h", 0.1681, 0.6681, 0]], "relaxed_in": "r²SCAN", "starting_structure": "a calculated one from the Materials Project"}, "ground_state": {"method": "r²SCAN", "program": "dft", "energy_above_hull_meV_per_atom": 24, "magnetic_order": "none"}, "notes_on_the_results": {"notes": ["The bands are r²SCAN's, corrected by a fit to HSE06's own levels at 42 k-points. Near the edges the fit misses a point that is left out of it by about 1 meV, on average.", "The bands have a gap of 3.21 eV, against a gap of 2.98 eV in r²SCAN with spin–orbit coupling.", "Within 0.3 eV of their top, the valence bands have maxima at the zone-boundary point k = (1, 0, 0) (one valley), at a point near k = (0.26, 0.26, 0) (4 valleys, 0.04 eV lower) and at Γ (one valley, 0.26 eV lower). Here k is in the reciprocal axes of the conventional cell. Valleys with a barrier of under 15 meV between them count as one.", "The remaining notes are on the crystal's structure and ground state.", "The crystal lies 24 meV per atom above another structure of this formula, one from our own calculations in space group I-42d."]}, "run_times": {"this_property": ["r²SCAN+SOC single point with band energies, 3 runs (8 atoms, 45 k-points): from 6 s (bands at 30 k-points) to 15 s (bands at 92 k-points) on 16 vCPUs, summing to 34 s.", "r²SCAN+SOC single point with band energies, 3 runs (8 atoms, 45 k-points): from 10 s (bands at 6 k-points) to 10 s (bands at 7 k-points) on 4 vCPUs, summing to 30 s.", "Gaussian-process model of a hybrid's correction to the bands, 3 runs: 1 to 2 s each on 4 vCPUs (AMD EPYC), summing to 5 s.", "HSE06+SOC single point with band energies, 2 runs (8 atoms, 3×3×3 k-mesh, light settings): 49 s (bands at 20 k-points) and 49 s (bands at 16 k-points) on 16 vCPUs (AMD EPYC).", "BoltzTraP2, band interpolation and Boltzmann transport (8 atoms, 7 bands, 179 irreducible k-points): 6 s on 4 vCPUs (AMD EPYC).", "BoltzTraP2, band interpolation and search for valleys (8 atoms, 7 bands, 179 irreducible k-points): 3 s on 4 vCPUs (AMD EPYC).", "Together these used 38 vCPU-minutes."]}}